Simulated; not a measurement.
{"material": "amorphous Zr₆₀Nb₄₀ oxide", "nominal_atomic_percent": {"Nb": 12.5, "O": 68.75, "Zr": 18.75}, "how_its_cells_were_made": "The learned potential PET-MAD-S 1.6 cooled 6 melts of about 96 atoms (starting temperature 3400 to 4200 K) at 74 to 92 K/ps, with its pressure corrected to DFT's, to 45% of their starting temperature, and then to 300 K in a few ps. VASP, in r²SCAN+rVV10 without spin, then relaxed each glass's atoms and volume at 0 K. Springs kept the hot anions from pairing. So fast a quench leaves more disorder than a real glass has, and the composition may really crystallise or unmix.", "cell": "Number 4 of 6. One cell's values scatter about the glass's.", "atoms_in_the_cell": {"Nb": 12, "O": 66, "Zr": 18}, "structure": {"method": "A learned potential's quench, last relaxed in r²SCAN+rVV10 by our DFT code.", "cubic_cell_side_angstrom": 10.826, "positions_angstrom": {"Nb": [[0.77, 1.62, 0.4], [5.01, 0.32, 1.31], [0.97, 3.79, 4.59], [10.16, 10.03, 2.56], [5.93, 7.45, 9.24], [1.61, 1.59, 7.34], [4.5, 5.53, 4.41], [5.38, 3.48, 0.33], [10.15, 8.69, 9.78], [7.79, 7.27, 5.9], [0.77, 4.42, 9.69], [8.63, 2.37, 9.3]], "O": [[1.31, 3.44, 0.63], [10.13, 0.12, 4.33], [10.07, 3.07, 4.89], [0.48, 4.57, 2.78], [8.51, 5.8, 4.35], [1.8, 8.42, 10.05], [0.87, 6.87, 1.77], [5.78, 9.63, 2.33], [8.63, 0.16, 2.2], [5.48, 3.93, 3.61], [1.47, 9.82, 2.82], [8.47, 3.14, 2.24], [2.81, 5.07, 3.8], [6.93, 0.97, 4.27], [4.74, 0.73, 10.34], [1.91, 0.32, 10.59], [6.73, 3.12, 6.94], [6.81, 7.39, 0.15], [1.64, 3.27, 6.34], [3.33, 7.07, 1.95], [2.28, 6.78, 6.91], [9.71, 8.33, 3.07], [0.77, 5.8, 8.43], [4.36, 1.22, 4.7], [8.62, 9.54, 9.46], [3.85, 9.41, 0.74], [5.68, 10.33, 6.55], [9.55, 7.01, 10.12], [6.42, 4.91, 1.02], [7.13, 8.01, 7.56], [7.4, 1.11, 8.9], [4.63, 6.44, 8.08], [9.23, 5.89, 6.97], [9.32, 3.1, 7.73], [6.89, 8.43, 4.79], [9.81, 4.31, 10.17], [3.89, 4.03, 1.21], [5.61, 9.33, 9.23], [4.82, 3.71, 9.36], [4.34, 7.11, 5.3], [10.74, 9.39, 0.72], [0.09, 0.62, 7.75], [0.37, 5.75, 4.97], [4.38, 7.2, 10.37], [0.23, 1.17, 2.06], [3.75, 9.61, 4.43], [9.5, 8.1, 5.76], [5.72, 6.4, 3.07], [8.6, 10.46, 6.63], [4.51, 4.25, 5.95], [1.64, 0.41, 5.76], [2.16, 5.57, 10.46], [6.95, 5.74, 8.95], [3.28, 8.87, 7.99], [9.92, 1.47, 10.37], [1.88, 2.44, 3.77], [8.76, 5.81, 1.78], [3.09, 0.85, 8.12], [3.51, 0.91, 2.1], [7.43, 3.5, 10.16], [1.1, 8.6, 5.57], [7.63, 3.31, 4.57], [10.82, 8.63, 7.98], [5.98, 1.98, 1.39], [6.78, 5.59, 6.15], [1.22, 2.78, 8.98]], "Zr": [[1.96, 8.56, 1.29], [5.58, 4.63, 7.73], [3.03, 8.5, 6.04], [8.52, 4.18, 6.2], [2.56, 0.5, 3.91], [2.17, 5.18, 1.75], [7.38, 4.69, 2.95], [2.7, 6.93, 8.91], [7.16, 10.18, 7.91], [0.2, 6.9, 6.66], [5.2, 7.72, 1.51], [3.46, 10.19, 9.53], [8.15, 5.53, 10.67], [10.19, 6.35, 3.14], [5.76, 10.14, 4.61], [10.49, 10.08, 6.2], [5.73, 2.6, 5.12], [8.73, 1.75, 3.57]]}}, "density": {"method": "The volume that VASP's r²SCAN+rVV10 gave after the learned potential's quench.", "known_error": "It was 4% from the measured density (root mean square) in 45 oxide glasses and dense films.", "g_per_cm3": 4.99}, "thermal_conductivity": {"method": "Calculated by the harmonic theory of Allen and Feldman, in r²SCAN+rVV10 without spin, by our plane-wave PAW DFT code. That relaxed the cell's atoms again at its volume, to 0.003 eV/Å, and found its force constants by perturbation theory, at 500 eV and Γ. They were interpolated to 4×4×4 wavevectors, with the long-ranged forces of the Born charges. A mode's diffusivity sums its couplings to the others by the heat flux, and we gave that sum's delta function a Gaussian's standard deviation of 1.2 meV, which is four spacings of the lower half of the modes. The modes have Bose–Einstein statistics, and the structure is frozen at every temperature. Anharmonicity, the long free paths of sound waves, any electrons' heat and a film's interfaces are left out.", "known_error": "It usually reads low, and it failed its check on films. For about 55 bulk oxide glasses at room temperature, it gave a median 0.8 of the measured value, and 0.65 to 1.1 for eight in ten. About a quarter of those were measured as diffusivities, which we multiplied by our own heat capacities. For 19 oxide and nitride films the median was 0.8 too, but that range was 0.5 to 1.6, and it predicted the changes between one laboratory's films no better than assuming none. In–Zn and In–Ga–Zn oxides read 0.45 to 0.75, and no oxide of Hf or Zr could be checked. Other temperatures are nearly unchecked, and the cold values can be much lower still, as Si₃N₄'s was at 100 K.", "at_300_k_w_per_m_k": 0.868, "along_x_y_and_z_at_300_k_w_per_m_k": [0.835, 0.908, 0.86], "by_temperature_w_per_m_k": {"100 K": 0.429, "150 K": 0.598, "200 K": 0.718, "250 K": 0.805, "300 K": 0.868, "400 K": 0.948, "500 K": 0.993, "600 K": 1.02}}, "dielectric_response": {"method": "Perturbation theory in r²SCAN+rVV10 by our DFT code, on a shifted 2×2×2 mesh, with the ions' part from the harmonic modes at Γ. One soft mode can dominate that part in a cell.", "known_error": "These weren't themselves checked against measurements. In 356 oxide cells both constants were a median 2% above those of a method in VASP, whose static constant erred by about 25% against measured oxides. That one was 1.6 to 1.8 times too high for five of nine films with much La or Zr, and only 0.4 to 0.6 of the four highest measured constants, those of Nb₂O₅, SrTa₂O₆, LaLuO₃ and a bismuth borate.", "electronic_dielectric_constant": 4.56, "static_dielectric_constant": 19.6, "mean_born_charges_e": {"Nb": 5.64, "O": -2.51, "Zr": 5.43}}, "run_times": ["r²SCAN+rVV10 relaxation, perturbation theory with a field and Allen–Feldman sums in our DFT code (96 atoms): 445 s on 16 vCPUs (AMD EPYC)."]}